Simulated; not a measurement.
{"property": "adsorption energy", "adsorbate": "BuSH", "adsorbate_name": "butanethiol", "adsorbate_formula": "C4H10S", "surface": "bare anatase TiO₂(101)", "series": ["Adsorption of H2S and the thiols, RSH, on bare anatase TiO₂(101), changing the group R", "Adsorption of BuSH on bare oxides, changing the oxide"], "definition": "The energy of the slab with one adsorbate, less those of the relaxed clean slab and the free adsorbate, so that a negative one means binding. It has no zero-point, thermal or spin–orbit term.", "method": "Plane-wave PAW DFT, with a dipole correction and Gaussian smearing of 0.01 eV, extrapolated to none. r²SCAN+rVV10 relaxed the slabs at a cutoff of 570 eV with the Γ point. rev-vdW-DF2, RPBE-D3, HSE06-D3 and ωB97M-V are self-consistent single points on those structures, at 510 eV (570 for ωB97M-V). D3 is the dftd3 library's, with zero damping for RPBE and Becke–Johnson damping for HSE06. The free adsorbate is in a box, at Γ, relaxed from a conformer that the learned potential OrbMol chose. The DFT code's cutoffs are the middle of a smooth edge, and its single points have its search for lower electronic states. The slab's runs have no spin, and that with the adsorbate was tested for a magnetic state.", "slab": "The slab was cut from the bulk crystal, with 4 corrugated layers, of which the lowest is held. Its back is bare and relaxed. Its cell has 96 O and 48 Ti, and one adsorbate on one side, which is 0.86 per nm².", "search": "The learned potential PET-MAD with D3 and another learned potential proposed poses from 240 starts and 48 further moves. DFT took a few steps in 10 trials, and went on to relax 5. The search was for the whole molecule, and didn't look for its reactions, whose products may lie much lower. Starts were put in contact, so a barrier may lie between the gas and a structure here.", "known_errors": "Against 25 measured energies of small molecules on bare MgO, TiO₂ and ZnO, r²SCAN+rVV10 passed our check. It missed them by 0.12 eV on average (20% of their mean), always binding too strongly, and changes between like cases by 0.08 eV (23%). The other methods' errors in the energies were 9% in rev-vdW-DF2, 17% in RPBE-D3, 24% in HSE06-D3 and 19% in ωB97M-V. None of those adsorbates had S, so this case counts as unchecked. In 76 adsorptions of molecules on silicon and, less often, its oxide and nitride, mostly weak ones, the mean differences from our values corrected to CCSD(T) were 8% (0.05 eV) for r²SCAN+rVV10, 10% for rev-vdW-DF2, 12% for ωB97M-V, 15% for RPBE-D3 and 17% for HSE06-D3. In 70 random cases, two searches that were at least as thorough as this one differed by over 0.05 eV in five (by up to 1.2 eV, or about 50%), and in a sixth only one of them found a minimum with the molecule whole. So a lower structure is missed in a few per cent or more. In 25 cases, 1.3 to 2 times the area moved the energy by 0.02 eV on average (1%), and 0.19 at most. In 27 cases on nine crystalline faces, a slab half as thick again moved it by 0.01 eV on average (1%) and 0.08 at most, but on rutile TiO₂(110) the thickness moved it by up to 0.3 eV (12%).", "adsorption_energy_eV": {"r²SCAN+rVV10": -1.18, "rev-vdW-DF2": -1.01, "RPBE-D3": -1.06, "HSE06-D3": -1.32, "ωB97M-V": -1.19}, "agreement": "The 5 functionals agree on the sign. They span 0.31 eV, or 26% of r²SCAN+rVV10's value.", "log10_of_the_desorption_rate_per_s": {"about": "Only an estimate, which takes the binding energy for the barrier. Its prefactor of 1e16 per second is assumed, and could be off by two or three powers of ten. Each 0.1 eV of error in the energy is about another, and r²SCAN+rVV10 mostly binds too strongly, so the true rate is probably higher, and may lie outside the range. A reaction may come first.", "150 °C": {"r²SCAN+rVV10": 2, "range_over_the_functionals": [0, 4]}, "300 °C": {"r²SCAN+rVV10": 6, "range_over_the_functionals": [4, 7]}}, "in_r²SCAN+rVV10": {"geometry": {"about": "A bond here is a distance within 0.4 Å of the sum of two covalent radii, or 0.3 Å with H.", "binding": "Its S is bonded to 1 Ti of the surface. It donates 1 hydrogen bond.", "bonds_to_the_surface": {"adsorbate S (which had bonds to 1 C and 1 H) to surface Ti (which had bonds to 5 O)": {"ang": [2.71], "bond_index_ICOBI": [0.32]}}, "hydrogen_bonds_ang": [{"adsorbate S–H···O": 2.24}], "height_of_its_lowest_S_over_the_outermost_O_ang": 1.76, "its_most_changed_bonds_free_and_adsorbed_ang": {"S–C": [[1.82, 1.834]]}, "angles_free_and_adsorbed_deg": {"at its bonded S": [[96.6], [98.9]]}, "largest_move_in_the_slab_but_for_H_ang": {"Ti": 0.12}, "shortest_distance_to_its_periodic_images_ang": 6.16}, "parts_of_the_energy_eV": {"straining_the_slab": 0.16, "straining_the_adsorbate": 0.08, "between_its_periodic_images_without_the_slab": -0.01, "joining_the_two_in_those_shapes": -1.41}, "rVV10's_term_within_the_whole_eV": -0.42, "bader_charges_e": {"net_on_the_adsorbate's_atoms": 0.12, "at_its_closest_bonds_before_and_after": {"adsorbate S (which had bonds to 1 C and 1 H)": [0.0, -0.07], "surface Ti (which had bonds to 5 O)": [2.29, 2.3]}}, "dipole_of_the_free_adsorbate_debye": 1.87, "shift_of_the_vacuum_level_on_adsorption_eV": -0.68, "other_relaxed_structures": [{"binding": "No atom of it is within bonding distance of the surface. It donates 1 hydrogen bond.", "energy_from_the_same_zero_eV": -0.58}], "structure": {"about": "In Å, from the slab's nearest atom, with z along the outward normal.", "cell_ang": [[11.325, 0.0, 0.0], [0.0, 10.247, 0.0], [0.0, 0.0, 34.0]], "adsorbate": ["C -2.84 1.52 2.95", "C -1.72 2.25 2.22", "C -0.68 2.83 3.18", "C 0.45 3.57 2.49", "S 1.75 2.48 1.79", "H -2.45 0.67 3.51", "H -3.35 2.18 3.65", "H -3.58 1.13 2.24", "H -2.16 3.09 1.66", "H -1.25 1.56 1.51", "H -1.19 3.54 3.84", "H -0.28 2.04 3.82", "H 1.00 4.20 3.19", "H 0.08 4.22 1.69", "H 0.97 1.44 1.43"], "nearest_atoms_of_the_slab": ["O 0.00 0.00 0.00", "O -3.79 -0.03 0.02", "Ti -1.91 3.49 -0.85", "O 1.86 5.12 0.07", "O -1.88 5.10 0.03", "O -0.04 3.00 -0.70", "Ti 1.89 3.47 -0.73", "O -3.79 2.97 -0.61", "O 1.88 1.55 -1.42", "O -1.91 1.53 -1.41", "Ti -0.01 1.17 -1.45", "O 3.78 2.99 -0.65", "O 3.75 -0.02 0.01", "Ti -3.79 1.14 -1.40"]}}, "orbital_levels_from_the_vacuum_eV": {"about": "A thin slab's edges differ from a thick crystal's, and may be those of either face. An empty level within 1.2 eV of the vacuum is left out.", "r²SCAN+rVV10": {"clean_slab_over_the_whole_zone": {"highest_filled": -7.73, "lowest_empty": -4.96}, "free_adsorbate": {"highest_filled": -5.72}, "clean_slab_on_the_mesh": {"highest_filled": -7.85, "lowest_empty": -4.96}, "with_the_adsorbate_on_the_mesh": {"highest_filled": -6.69, "lowest_empty": -4.29, "shares_of_those_on_the_adsorbate": [0.78, 0.0]}}, "HSE06": {"clean_slab_over_the_whole_zone": {"highest_filled": -8.46, "lowest_empty": -4.55}, "free_adsorbate": {"highest_filled": -6.34}, "clean_slab_on_the_mesh": {"highest_filled": -8.58, "lowest_empty": -4.55}, "with_the_adsorbate_on_the_mesh": {"highest_filled": -7.28, "lowest_empty": -3.89, "shares_of_those_on_the_adsorbate": [0.79, 0.0]}}}, "runs_below": "They are those on the slab with its adsorbate, and any that ran out of memory. The references' had like inputs, and are left out with their warnings. The first steps were stopped after six on purpose, which the DFT code can call a failure.", "run_times": ["relaxations with a learned potential, and not DFT (159 atoms): 40 s on one shared H100.", "search for poses with the learned potential PET-MAD-S 1.6.0 and D3 (159 atoms): 3,374 s on 16 vCPUs (AMD EPYC).", "r²SCAN+rVV10 first steps from several poses in the DFT code, 3 runs (159 atoms): 240 to 615 s each on 8 vCPUs (AMD EPYC).", "r²SCAN+rVV10 relaxation, 5 runs (159 atoms): 49 to 296 s each on 8 vCPUs (AMD EPYC, Intel Xeon).", "r²SCAN+rVV10 single point, 2 runs (159 atoms): 330 to 735 s each on 8 vCPUs (AMD EPYC, Intel Xeon).", "run in the DFT code that needed more memory, 2 runs: 225 to 823 s each on 8 vCPUs (AMD EPYC).", "r²SCAN+rVV10 single point (159 atoms): 138 s on 16 vCPUs (AMD EPYC).", "rev-vdW-DF2 and RPBE single points (159 atoms): 81 s on 8 vCPUs (AMD EPYC).", "HSE06 single point (159 atoms): 798 s on 8 vCPUs (AMD EPYC).", "ωB97M-V single point (159 atoms): 2,458 s on 16 vCPUs (Intel Xeon)."]}